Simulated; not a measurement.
{"formula": "Hf2Cu3", "space_group": "I4/mmm", "property": "electric field gradients and quadrupole couplings", "method": {"name": "r²SCAN", "program": "dft", "known_error": "In our tests on 74 crystals, none a known magnet or with a U, 83 quadrupole couplings lay typically 10% from the measured ones, but small ones can be far off, and in four salts with nearly degenerate d orbitals Fe's Mössbauer splittings were mostly 1.6 to 3 times too large."}, "notes": ["The gradients are for atoms at rest. Vzz is the tensor's principal value of largest size. A coupling is the size of eQVzz/h, for the isotope's tabulated quadrupole moment Q (Stone, IAEA, INDC(NDS)-0833, 2021). A site's number counts its element's sites in the structure's order.", "Spin–orbit coupling is left out, which can move the gradients at and beside Hf. In our tests it moved some heavy elements' by next to nothing, and Bi's in Bi₂Se₃ by over half.", "The gradients are those of the magnetic state, whose order, uneven filling of the orbitals or slight distortion can give a site a gradient or an asymmetry that the structure's symmetry forbids. Where it makes a site's atoms differ, the largest is given. An NQR line leaves out the hyperfine field of that order, which would split it."], "caution": "Some of these results are doubtful; see the notes after them.", "structure": {"cell": {"a": 3.217, "c": 15.054}, "sites": [["Hf", "4e", 0, 0, 0.393], ["Cu", "2a", 0, 0, 0], ["Cu", "4e", 0, 0, 0.2099]], "relaxed_in": "r²SCAN", "starting_structure": "a calculated one from the Alexandria database"}, "values": {"sites": {"Hf": {"Vzz_1e21_V_per_m2": 4.47, "asymmetry": 0.0, "isotope": "177Hf", "quadrupole_coupling_size_MHz": 364, "highest_NQR_line_MHz": 78.1}, "Cu1": {"Vzz_1e21_V_per_m2": -0.13, "asymmetry": 0.0, "Vzz_axis": "along c", "isotope": "63Cu", "quadrupole_coupling_size_MHz": 0.687, "highest_NQR_line_MHz": 0.344}, "Cu2": {"Vzz_1e21_V_per_m2": 0.46, "asymmetry": 0.0, "Vzz_axis": "along c (towards a neighbouring Hf)", "isotope": "63Cu", "quadrupole_coupling_size_MHz": 2.47, "highest_NQR_line_MHz": 1.23}}}, "ground_state": {"method": "r²SCAN", "program": "dft", "energy_above_hull_meV_per_atom": 67, "magnetic_order": "antiferromagnetic", "kind_of_order_is_decided_in_this_method": false}, "notes_on_the_results": {"notes": ["At Cu1, a coarser mesh of k-points changes the gradient by 27%.", "At Cu2, a coarser mesh of k-points changes the gradient by 8%.", "By Löwdin's projections, Cu1's d orbitals hold 9.64 electrons, and dxy + dx²−y² − (dxz + dyz)/2 − dz² is −0.03, with z along the axis of Vzz; Cu2's d orbitals hold 9.66 electrons, and dxy + dx²−y² − (dxz + dyz)/2 − dz² is +0.04, with z along the axis of Vzz. These counts move charge from anions to cations, so they compare only between sites with like neighbours, and to about 0.03 electron. A positive imbalance makes Vzz more positive, but uneven p orbitals, which aren't counted, often outweigh it.", "At Hf, a coarser mesh of k-points may change the gradient by up to a quarter, or by 0.04 × 10²¹ V/m² where it is small.", "The remaining notes are on the crystal's structure and ground state.", "Another structure of this formula, one built by analogy with a form of Ti₂Cu₃, in space group P4/nmm, lies 23 meV per atom below the crystal.", "The magnetic order is undecided, since the lowest states are too close to rank with confidence. DFT often gives a metal weak moments that the real one lacks, so this one's may not be real."]}, "run_times": {"this_property": ["r²SCAN single point with electric field gradients, 2 runs (10 atoms, spin-polarised): 19 s (1,176 k-points) and 38 s (2,592 k-points) on 16 vCPUs (AMD EPYC).", "r²SCAN single point (10 atoms, 576 k-points, spin-polarised): 50 s on 16 vCPUs (Intel Xeon).", "Together these used 29 vCPU-minutes."]}}